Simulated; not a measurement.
{"material": "amorphous BeO on GaN", "family": "amorphous insulators on GaN and silicon carbide", "design": {"channel": "GaN", "host": "Be", "guest": null, "share": 0.4, "nitrogen": 0}, "what": "one cell of amorphous BeO", "formula": "Be76O76", "method": "Quenched from the melt with the learned potential PET-MAD, which also gave the vibrations, and relaxed with its cell in r²SCAN (our DFT code). The gap with vibrations is from one snapshot, so its difference from the gap at rest is noisy. A gap is at Γ. It passes over one filled level for every 20 anions, and up to as many empty ones that are spread over fewer than ten atoms. The optical permittivity is from r²SCAN in VASP.", "check_against_measurements": {"summary": "Barriers for holes were compared with 18 photoemission values from three groups, mostly of simple oxides on GaN. A change of insulator within one group's values was 0.63 eV off, against 1.03 eV for predicting no change, but among the metal oxides alone it was hardly better than predicting no change. Barriers for electrons failed the same check (1.6 eV off, no better than no change), and oxynitrides, the interface's own dipole and the other properties are unchecked.", "properties": {"barrier for holes": {"bar": "missed, with an error in a change of 0.63 eV, where 0.5 was allowed and predicting no change gives 1.03", "least_change_taken_as_resolved": "0.65 eV"}}, "failed": {"barrier for electrons": "an error in a change of 1.63 eV, against a bar of 0.50 and 1.60 for predicting no change"}}, "known_limit": "Against 12 measured cases on GaN and SiC, ten of this method's conduction edges were within about 0.8 eV, as often high as low. MgO's was about 3 eV too low, and that of an oxide of Al and Ti 1.5 eV too high. So a change in the barrier for electrons between insulators was no better than predicting none.", "caveats": ["By our own rule, a cell is partly crystallised if its cations' strongest Bragg peak is over half a perfect crystal's. Glassy ones have 0.15 to 0.4 of it, and some lie between.", "The hybrid's gaps of these glasses can miss those of real films by about 2 eV either way. Silica's is 9.9 eV against a measured 8.9 (Afanas'ev and Stesmans, 2000), and MgO's barriers on GaN are 2.3 eV for holes and 0.1 for electrons, against a measured 1.2 and 2.8 (Supardan and colleagues, 2019)."], "quench_ps": 14.7, "partly_crystallised": false, "density_g_cm3": 2.378, "optical_permittivity_zz": 2.648, "gap_ev": {"r2scan": 5.412, "hse06": 6.574, "dielectric_dependent_pbe0": 8.579, "dielectric_dependent_pbe0_with_vibrations": 8.403}, "cations": {"Be": {"anions_around": 3.553, "median_bond_angstrom": 1.602}}, "largest_force_left_ev_angstrom": 0.03, "structure_from_learned_potential": {"lattice_angstrom": [[10.959, 0.0, 0.0], [0.0, 10.959, 0.0], [0.0, 0.0, 10.959]], "sites_fractional": [["O", 0.8609, 0.615, 0.057], ["Be", 0.2904, 0.1625, 0.2892], ["Be", 0.3712, 0.0694, 0.0199], ["Be", 0.3313, 0.4597, 0.7685], ["O", 0.8665, 0.6673, 0.6669], ["Be", 0.5366, 0.0934, 0.5397], ["Be", 0.429, 0.1589, 0.686], ["Be", 0.7929, 0.7177, 0.5469], ["Be", 0.4318, 0.3231, 0.2877], ["O", 0.4964, 0.5073, 0.5718], ["Be", 0.4672, 0.4433, 0.9498], ["O", 0.7192, 0.0788, 0.8803], ["Be", 0.3604, 0.6489, 0.2849], ["Be", 0.0161, 0.1248, 0.9046], ["O", 0.5855, 0.3698, 0.9835], ["Be", 0.1747, 0.9294, 0.0918], ["Be", 0.4927, 0.9416, 0.357], ["Be", 0.1318, 0.1899, 0.4661], ["O", 0.2869, 0.1724, 0.7367], ["Be", 0.2784, 0.4668, 0.3712], ["Be", 0.1026, 0.0368, 0.335], ["O", 0.062, 0.4996, 0.6653], ["O", 0.2977, 0.3962, 0.6433], ["Be", 0.9262, 0.4884, 0.3421], ["Be", 0.9399, 0.0422, 0.4708], ["O", 0.0308, 0.9338, 0.4125], ["Be", 0.4353, 0.9367, 0.7278], ["Be", 0.36, 0.2246, 0.8617], ["O", 0.8289, 0.432, 0.6293], ["Be", 0.0622, 0.154, 0.152], ["Be", 0.5747, 0.7842, 0.2597], ["Be", 0.499, 0.6526, 0.0727], ["O", 0.0025, 0.4318, 0.9524], ["O", 0.3103, 0.1878, 0.9887], ["Be", 0.4111, 0.3903, 0.5459], ["O", 0.3926, 0.592, 0.7683], ["Be", 0.9177, 0.5437, 0.9292], ["O", 0.4274, 0.0294, 0.6134], ["O", 0.4012, 0.5532, 0.0102], ["O", 0.1103, 0.6032, 0.0676], ["O", 0.4679, 0.7501, 0.5883], ["O", 0.712, 0.7409, 0.2283], ["Be", 0.7228, 0.6116, 0.9522], ["O", 0.0653, 0.2058, 0.0185], ["Be", 0.9806, 0.5717, 0.1212], ["Be", 0.7228, 0.3763, 0.9394], ["Be", 0.6113, 0.5182, 0.497], ["Be", 0.9587, 0.7275, 0.7605], ["Be", 0.6131, 0.9963, 0.1093], ["O", 0.8648, 0.7623, 0.4212], ["Be", 0.5843, 0.3836, 0.1269], ["Be", 0.7373, 0.4049, 0.3197], ["Be", 0.677, 0.9773, 0.4422], ["O", 0.3689, 0.9129, 0.4203], ["Be", 0.76, 0.6664, 0.3514], ["Be", 0.1401, 0.471, 0.9802], ["O", 0.7846, 0.4986, 0.8744], ["Be", 0.7698, 0.8374, 0.1458], ["O", 0.6971, 0.3071, 0.8027], ["O", 0.6948, 0.7209, 0.8629], ["O", 0.0133, 0.6435, 0.8579], ["Be", 0.1154, 0.8763, 0.5166], ["Be", 0.3855, 0.7872, 0.4791], ["Be", 0.8127, 0.0538, 0.2477], ["Be", 0.6514, 0.92, 0.6827], ["O", 0.7844, 0.5407, 0.2824], ["O", 0.4798, 0.7898, 0.9886], ["Be", 0.9884, 0.9882, 0.7153], ["O", 0.1821, 0.5053, 0.4599], ["O", 0.498, 0.1629, 0.8175], ["Be", 0.4487, 0.6189, 0.6472], ["O", 0.5245, 0.9168, 0.2067], ["Be", 0.5622, 0.1318, 0.2728], ["O", 0.2306, 0.0988, 0.4068], ["Be", 0.9284, 0.2367, 0.3295], ["Be", 0.9827, 0.6869, 0.4614], ["O", 0.5098, 0.031, 0.0127], ["O", 0.7525, 0.2254, 0.5485], ["O", 0.3203, 0.685, 0.4133], ["O", 0.5678, 0.0677, 0.3988], ["Be", 0.0934, 0.5384, 0.7915], ["Be", 0.2312, 0.272, 0.6574], ["O", 0.896, 0.1725, 0.2081], ["Be", 0.3314, 0.8416, 0.9212], ["O", 0.4733, 0.6893, 0.2175], ["Be", 0.8982, 0.8867, 0.3534], ["Be", 0.7845, 0.1047, 0.6027], ["O", 0.1038, 0.7369, 0.5105], ["O", 0.5034, 0.2384, 0.5779], ["O", 0.3739, 0.3718, 0.4051], ["Be", 0.1197, 0.7113, 0.9734], ["O", 0.8125, 0.0068, 0.391], ["O", 0.9433, 0.5572, 0.4658], ["Be", 0.7904, 0.2028, 0.8688], ["O", 0.4168, 0.3643, 0.8441], ["O", 0.2131, 0.5003, 0.8574], ["O", 0.8075, 0.2822, 0.0083], ["Be", 0.1991, 0.6417, 0.4684], ["O", 0.6341, 0.5918, 0.0618], ["O", 0.7065, 0.9007, 0.0356], ["O", 0.6576, 0.3971, 0.4449], ["Be", 0.7442, 0.6071, 0.155], ["O", 0.6987, 0.7993, 0.6309], ["O", 0.0189, 0.4992, 0.2346], ["O", 0.8768, 0.9105, 0.2032], ["O", 0.9284, 0.2123, 0.8378], ["Be", 0.5753, 0.0555, 0.8785], ["O", 0.5995, 0.8489, 0.408], ["O", 0.2171, 0.4031, 0.0805], ["Be", 0.0198, 0.9193, 0.8985], ["O", 0.4581, 0.4034, 0.1789], ["Be", 0.6276, 0.2855, 0.5293], ["O", 0.3262, 0.9358, 0.8113], ["Be", 0.1515, 0.5094, 0.1772], ["Be", 0.3443, 0.471, 0.1242], ["Be", 0.5968, 0.7596, 0.5236], ["O", 0.682, 0.0977, 0.1876], ["O", 0.0138, 0.15, 0.3996], ["O", 0.1911, 0.9619, 0.6006], ["O", 0.6871, 0.3314, 0.2081], ["O", 0.5664, 0.9206, 0.7959], ["Be", 0.3031, 0.0031, 0.5102], ["O", 0.4297, 0.1826, 0.2599], ["O", 0.9277, 0.0044, 0.9824], ["Be", 0.9801, 0.9386, 0.1043], ["O", 0.6651, 0.0229, 0.5904], ["O", 0.1868, 0.2095, 0.2079], ["O", 0.6797, 0.6422, 0.477], ["Be", 0.4495, 0.8968, 0.0822], ["O", 0.8724, 0.3523, 0.3797], ["O", 0.1313, 0.2809, 0.564], ["O", 0.3094, 0.9403, 0.0598], ["Be", 0.7894, 0.9921, 0.9605], ["Be", 0.5564, 0.2937, 0.8454], ["O", 0.9128, 0.0439, 0.6108], ["O", 0.9572, 0.8634, 0.7789], ["O", 0.09, 0.0296, 0.8174], ["Be", 0.9549, 0.2973, 0.9586], ["Be", 0.8121, 0.3496, 0.5158], ["O", 0.2793, 0.5381, 0.2431], ["Be", 0.7732, 0.2364, 0.1408], ["Be", 0.2209, 0.0159, 0.7448], ["Be", 0.1515, 0.4301, 0.5757], ["O", 0.2483, 0.7315, 0.9194], ["Be", 0.9337, 0.5259, 0.6061], ["Be", 0.7773, 0.4138, 0.7533], ["O", 0.0911, 0.0064, 0.183], ["Be", 0.2073, 0.2574, 0.0685], ["Be", 0.5986, 0.819, 0.9094], ["Be", 0.7485, 0.7188, 0.7374], ["Be", 0.3165, 0.6119, 0.8901], ["O", 0.0769, 0.8503, 0.0207]]}, "structure_after_r2scan": {"lattice_angstrom": [[10.86, 0.065, -0.015], [0.065, 11.32, -0.071], [-0.015, -0.071, 10.8]], "sites_fractional": [["O", 0.8673, 0.611, 0.0616], ["Be", 0.2883, 0.1598, 0.2943], ["Be", 0.3702, 0.0763, 0.0282], ["Be", 0.3363, 0.4639, 0.7701], ["O", 0.8651, 0.6684, 0.6658], ["Be", 0.5359, 0.0915, 0.5411], ["Be", 0.4303, 0.165, 0.686], ["Be", 0.7931, 0.7184, 0.5428], ["Be", 0.4287, 0.3186, 0.2899], ["O", 0.4965, 0.5155, 0.5695], ["Be", 0.4739, 0.446, 0.9523], ["O", 0.7212, 0.088, 0.8893], ["Be", 0.3618, 0.647, 0.2859], ["Be", 0.019, 0.122, 0.9036], ["O", 0.5921, 0.3716, 0.9872], ["Be", 0.1747, 0.9327, 0.0963], ["Be", 0.4894, 0.935, 0.3564], ["Be", 0.1296, 0.1889, 0.4703], ["O", 0.2953, 0.1948, 0.7354], ["Be", 0.2758, 0.4677, 0.3697], ["Be", 0.0996, 0.0354, 0.3381], ["O", 0.0575, 0.4986, 0.6669], ["O", 0.2977, 0.4091, 0.642], ["Be", 0.927, 0.4868, 0.3432], ["Be", 0.938, 0.0363, 0.472], ["O", 0.0295, 0.9316, 0.4104], ["Be", 0.4382, 0.9455, 0.73], ["Be", 0.3627, 0.2326, 0.8624], ["O", 0.8257, 0.4345, 0.627], ["Be", 0.0658, 0.1535, 0.1511], ["Be", 0.5739, 0.7825, 0.2566], ["Be", 0.4972, 0.65, 0.074], ["O", 0.0092, 0.4343, 0.9294], ["O", 0.3157, 0.1943, 0.992], ["Be", 0.4033, 0.4137, 0.5424], ["O", 0.3998, 0.5929, 0.7736], ["Be", 0.9159, 0.5471, 0.9324], ["O", 0.4235, 0.0326, 0.6164], ["O", 0.4018, 0.5508, 0.0147], ["O", 0.1131, 0.6008, 0.0684], ["O", 0.4684, 0.7505, 0.5905], ["O", 0.7125, 0.7381, 0.2224], ["Be", 0.7047, 0.6118, 0.9331], ["O", 0.0676, 0.2071, 0.0169], ["Be", 0.985, 0.5792, 0.1296], ["Be", 0.7288, 0.3813, 0.9412], ["Be", 0.6157, 0.5194, 0.4978], ["Be", 0.9587, 0.7251, 0.762], ["Be", 0.6087, 0.9904, 0.1108], ["O", 0.8645, 0.7605, 0.4162], ["Be", 0.5833, 0.3656, 0.1299], ["Be", 0.7371, 0.4053, 0.3188], ["Be", 0.6746, 0.9728, 0.4421], ["O", 0.3657, 0.9085, 0.4219], ["Be", 0.7576, 0.6628, 0.3465], ["Be", 0.1443, 0.471, 0.9798], ["O", 0.7804, 0.5027, 0.8724], ["Be", 0.7689, 0.8339, 0.141], ["O", 0.7031, 0.3093, 0.8034], ["O", 0.6874, 0.7236, 0.8554], ["O", 0.0124, 0.6445, 0.861], ["Be", 0.1134, 0.8697, 0.5111], ["Be", 0.383, 0.7873, 0.4813], ["Be", 0.805, 0.0554, 0.2491], ["Be", 0.6547, 0.9238, 0.6811], ["O", 0.7776, 0.5376, 0.2786], ["O", 0.4732, 0.7953, 0.9815], ["Be", 0.9802, 0.98, 0.7186], ["O", 0.1825, 0.5114, 0.4605], ["O", 0.5027, 0.1684, 0.8208], ["Be", 0.4515, 0.6243, 0.6501], ["O", 0.5209, 0.9092, 0.2038], ["Be", 0.5574, 0.1223, 0.2759], ["O", 0.2283, 0.0954, 0.4114], ["Be", 0.926, 0.2333, 0.3362], ["Be", 0.9804, 0.684, 0.4573], ["O", 0.5077, 0.0315, 0.0132], ["O", 0.7587, 0.2246, 0.543], ["O", 0.319, 0.6872, 0.4136], ["O", 0.5606, 0.0566, 0.3998], ["Be", 0.0835, 0.5245, 0.801], ["Be", 0.2388, 0.2846, 0.6524], ["O", 0.8919, 0.1716, 0.2114], ["Be", 0.3431, 0.8208, 0.9041], ["O", 0.4733, 0.6881, 0.2169], ["Be", 0.8956, 0.8836, 0.3505], ["Be", 0.7843, 0.1059, 0.5998], ["O", 0.1001, 0.7353, 0.507], ["O", 0.5116, 0.2291, 0.5774], ["O", 0.3717, 0.3752, 0.4057], ["Be", 0.118, 0.7087, 0.9732], ["O", 0.8104, 0.0026, 0.3912], ["O", 0.9389, 0.5595, 0.465], ["Be", 0.7939, 0.2046, 0.8651], ["O", 0.4245, 0.3697, 0.8442], ["O", 0.2168, 0.5023, 0.8585], ["O", 0.8226, 0.2981, 0.0094], ["Be", 0.1985, 0.6431, 0.4687], ["O", 0.6323, 0.5987, 0.052], ["O", 0.7044, 0.8987, 0.0286], ["O", 0.6593, 0.3968, 0.448], ["Be", 0.7443, 0.6063, 0.1469], ["O", 0.7023, 0.8063, 0.6257], ["O", 0.0226, 0.5027, 0.2385], ["O", 0.8751, 0.9055, 0.2009], ["O", 0.9323, 0.2074, 0.8341], ["Be", 0.5768, 0.0632, 0.8829], ["O", 0.5991, 0.8456, 0.4066], ["O", 0.2162, 0.4022, 0.0828], ["Be", 0.0171, 0.9155, 0.9032], ["O", 0.4569, 0.3937, 0.1788], ["Be", 0.6293, 0.2821, 0.5274], ["O", 0.3257, 0.9212, 0.807], ["Be", 0.154, 0.5093, 0.178], ["Be", 0.3464, 0.4678, 0.1259], ["Be", 0.5961, 0.7599, 0.5221], ["O", 0.6741, 0.0853, 0.193], ["O", 0.0091, 0.1452, 0.4071], ["O", 0.1899, 0.9483, 0.5998], ["O", 0.6908, 0.3242, 0.2103], ["O", 0.5705, 0.929, 0.7966], ["Be", 0.3027, 0.9997, 0.5129], ["O", 0.4278, 0.1824, 0.2657], ["O", 0.9281, 0.005, 0.9849], ["Be", 0.9788, 0.9398, 0.1075], ["O", 0.6664, 0.0249, 0.591], ["O", 0.1858, 0.2106, 0.2119], ["O", 0.6791, 0.6427, 0.4763], ["Be", 0.4407, 0.9004, 0.0794], ["O", 0.8774, 0.3544, 0.3783], ["O", 0.1368, 0.2897, 0.5566], ["O", 0.3073, 0.9577, 0.0758], ["Be", 0.7884, 0.9961, 0.9638], ["Be", 0.5603, 0.2948, 0.8455], ["O", 0.9105, 0.0394, 0.6137], ["O", 0.9518, 0.8586, 0.7824], ["O", 0.0888, 0.018, 0.818], ["Be", 0.9643, 0.2999, 0.9477], ["Be", 0.8111, 0.3497, 0.5142], ["O", 0.2831, 0.5375, 0.2439], ["Be", 0.7929, 0.2533, 0.1399], ["Be", 0.2097, 0.9762, 0.7432], ["Be", 0.1497, 0.436, 0.5751], ["O", 0.2485, 0.7271, 0.9203], ["Be", 0.9301, 0.5272, 0.6059], ["Be", 0.7756, 0.4165, 0.752], ["O", 0.0866, 0.0117, 0.1849], ["Be", 0.2099, 0.2594, 0.0714], ["Be", 0.6008, 0.8272, 0.9113], ["Be", 0.7487, 0.7268, 0.7326], ["Be", 0.3156, 0.6084, 0.8933], ["O", 0.0777, 0.8498, 0.0253]]}, "run_times": ["r²SCAN and HSE06 on the channel's crystal in our DFT code (4 atoms): 11 s on 16 vCPUs (Intel Xeon).", "melt, quench and vibrations of the glass with PET-MAD, 6 runs (152 atoms): 3,662 to 5,825 s each on 4 vCPUs (AMD EPYC).", "r²SCAN relaxation of the glass in our DFT code, 6 runs (152 atoms): 61 to 230 s each on 16 vCPUs (AMD EPYC, Intel Xeon).", "levels of the glass in our DFT code, once with HSE06 and twice with dielectric-dependent PBE0, 6 runs (152 atoms): 126 to 235 s each on 16 vCPUs (AMD EPYC, Intel Xeon).", "melt and quench of the insulator on the channel with PET-MAD, 10 runs (337 atoms): 764 to 3,295 s each on 16 vCPUs (AMD EPYC, Intel Xeon).", "r²SCAN relaxation of the stack in our DFT code, 10 runs (427 atoms): 246 to 513 s each on 16 vCPUs (AMD EPYC, Intel Xeon)."]}